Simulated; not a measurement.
{"formula": "Cr2NiRh", "space_group": "Pmmn", "property": "magnetocrystalline anisotropy and orbital moments", "method": {"name": "r²SCAN with spin–orbit coupling, in the projected form, by second variation, summed by tetrahedra, without the spins' canting", "program": "dft", "known_error": "On 20 ferromagnetic metals in our tests, given their measured structures and orders, it had the measured easy direction for 16 and the anisotropy constant within a factor of two for 10, but another order can reverse its sign. r²SCAN has no unique form for spins that can tilt. On 60 random magnets with small cells, in the DFT code but with smearing, older PAW data and coarser k-meshes, the spin–orbit part in its multicollinear form, which we trust less, differed from the projected form's by a median of 21%, and had the other sign for 6."}, "notes": ["In the calculated order, spins are opposed in all of the Cr–Cr pairs at 2.62 Å and in none at 3.69 Å. The real crystal's pattern can be another.", "The anisotropy is for 0 K, and includes the dipolar energy. We haven't tested the orbital moments against measurements.", "The remaining notes are on the crystal's structure and ground state.", "r²SCAN puts the magnetic metals Cr, Fe and Co too low in energy beside many of their compounds, so one that has been made can seem unstable, most of all where that element is among its competing phases.", "r²SCAN can give a metal moments that are too large, or that the real one lacks, and can choose the wrong order.", "r²SCAN's large moments on Cr made several metals' volumes over 5% too large in our tests."], "values": {"anisotropy_constant_MJ_per_m3": 0.41, "anisotropy_energy_meV_per_magnetic_atom": 0.065, "easy_axis": "b", "hard_axis": "c", "direction_is_clear_of_the_k_point_error": true, "orbital_moments_μB": {"spins along b": {"Cr": 0.003}, "spins along a": {"Cr": 0.001}}}, "structure": {"origin_choice": 2, "cell": {"a": 4.208, "b": 5.223, "c": 4.609}, "sites": [["Cr", "4e", 0.25, 0.0006, 0.1713], ["Ni", "2a", 0.25, 0.25, 0.6715], ["Rh", "2b", 0.25, 0.75, 0.6605]], "relaxed_in": "r²SCAN", "starting_structure": "a calculated one from the Alexandria database"}, "ground_state": {"method": "r²SCAN", "program": "dft", "energy_above_hull_meV_per_atom": 16, "magnetic_order": "antiferromagnetic"}, "notes_on_the_results": {"notes": ["Spin–orbit coupling is added to the collinear state by second variation. In r²SCAN the spin moments within atomic spheres are Cr ±2.72 μB.", "The easiest direction is b. Spins along a cost 0.065 meV per magnetic atom more, and along c, the hardest, 0.252. The barrier between the first two is K = 0.41 MJ/m³, to within about 0.04 from the k-points and how they are summed.", "In meV per magnetic atom, the energy along a less that along b is made of +0.108 from spin–orbit coupling in second variation with smearing, −0.014 from removing the smearing and −0.030 from the dipolar fields between the atoms (without a sample's shape). Half the change in each element's spin–orbit energy is Cr +0.023, Ni −0.024, Rh +0.106. That splits what two elements cause together equally between them, and would add up to the first part if second order were exact.", "Orbital moments are means over a site's atoms, projected on orthogonalised (Löwdin) atomic orbitals, in second variation, and positive where parallel to the atom's spin.", "The dipolar part is summed over the spin density of the run without spin–orbit coupling. It leaves out each atom's field on itself, taking an atom to be all the points that lie nearest to it.", "In its projected form, r²SCAN sees the spin density only along the direction that is being tested, so a tilt of the spins away from that direction has no exchange field. Symmetry lets the spins cant when they lie along some of these directions. The projected form leaves out the energy of that canting, which can exceed the whole anisotropy, and reverse its sign.", "The finest k-mesh has 1,728 points. The directions' energies are summed on it by tetrahedra, which have no smearing but converge more slowly with the k-mesh. The density, the spin and orbital moments and the elements' shares have a Gaussian smearing of 0.1 eV. The PAW data and the cutoff, of 528 eV, are the defaults of the DFT code."]}, "run_times": {"this_property": ["r²SCAN single point (16 atoms, 216 k-points, spin-polarised): 95 s on 8 vCPUs (Intel Xeon).", "NumPy and SciPy, dipolar sum over the spin density: 13 s on 8 vCPUs (Intel Xeon).", "r²SCAN single point with force-theorem magnetic anisotropy, continued from the converged state (16 atoms, 216 k-points, 1,728-point k-mesh for the non-self-consistent bands, spin-polarised): 14 min on 8 vCPUs (Intel Xeon).", "Together these used 2.1 vCPU-hours."]}}